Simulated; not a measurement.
{"formula": "PdCl4", "space_group": "C2/c", "property": "spin–orbit splittings at the band edges", "method": {"name": "r²SCAN with spin–orbit coupling", "program": "dft", "known_error": "In our tests on 11 semiconductors with no atom heavier than tellurium, r²SCAN's split-off energies were typically 5% under the measured ones (in Carrier and Wei, arXiv:cond-mat/0403409), while its gaps are usually too narrow, and its spin splittings have had only one test against measurement (Sakano et al., arXiv:1205.3005)."}, "notes": ["The bands, and so the gap, were made self-consistent with spin–orbit coupling, with no atom moved.", "The crystal has an inversion, which with time reversal keeps every level twofold, so no band's spins are split.", "Coordinates of k are in the reciprocal axes of the conventional cell."], "caution": "The crystal's structure or ground state is in some doubt; see the notes after the results.", "values": {"r²SCAN_gap_without_the_coupling_eV": 0.85, "r²SCAN_gap_with_the_coupling_eV": 0.84, "valence_top_at": "zone-boundary point k = (0, 1, 0)", "conduction_bottom_at": "near k = (0.25, 0.99, 0.13)", "valence_spin_splitting_meV": 0, "valence_spin_splitting_coefficient_α_eV_Å": 0, "conduction_spin_splitting_meV": 0, "conduction_spin_splitting_coefficient_α_eV_Å": 0}, "structure": {"cell": {"a": 6.852, "b": 13.649, "c": 5.978, "beta": 124.58}, "sites": [["Pd", "4e", 0, 0.0628, 0.25], ["Cl", "8f", 0.2325, 0.0625, 0.724], ["Cl", "8f", 0.2382, 0.1784, 0.2483]], "relaxed_in": "r²SCAN+rVV10", "starting_structure": "a calculated one from the Open Quantum Materials Database"}, "ground_state": {"method": "r²SCAN+rVV10", "program": "dft", "energy_above_hull_meV_per_atom": 16, "magnetic_order": "none"}, "notes_on_the_results": {"notes": ["Without the coupling, neither edge is a threefold level that lies clear of the other bands, so no split-off energy is given.", "The remaining notes are on the crystal's structure and ground state.", "The crystal's relaxation moved far from the starting structure.", "Another structure of this formula, one built by analogy with a form of PtI₄, in space group Pbca, lies 15 meV per atom below the crystal.", "In our tests on compounds of Rh, Ir, Pd, Pt or Au with oxygen or a halogen, so narrow a gap in r²SCAN+rVV10 was typically 45 to 65% narrower than HSE06's, which may itself be too wide."]}, "run_times": {"this_property": ["r²SCAN single point, 2 runs (10 atoms): 9 s (40 k-points) and 20 s (162 k-points) on 4 vCPUs (Intel Xeon).", "r²SCAN single point with band energies (10 atoms, 120 k-points, bands at 156 k-points): 11 s on 16 vCPUs (Intel Xeon).", "r²SCAN single point with band energies, 2 runs (10 atoms, 120 k-points): 16 s (bands at 15 k-points) and 21 s (bands at 17 k-points) on 4 vCPUs (Intel Xeon).", "r²SCAN+SOC single point with band energies (10 atoms, 60 k-points, with a search for the band edges over many further k-points): 15 s on 16 vCPUs (Intel Xeon).", "Together these used 11 vCPU-minutes."]}}